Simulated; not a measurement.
{"formula": "AuGaS2", "space_group": "Cc", "property": "point defect", "of": {"defect": "S vacancy", "site": ["S", "4a", 0.2568, 0.1706, 0.7707]}, "method": {"name": "HSE06 supercell at one k-point, with the atoms held where r²SCAN left them after a search in PBEsol, and corrected for its size", "program": "VASP 6.6.1, with our DFT code for the band gap and the permittivities, and pydefect 0.10.1 for the correction", "known_error": "Seven anion vacancies' levels were 0.5 eV from measured ones on average."}, "notes": ["Only the nearest neighbours are listed, so longer bonds may be left out.", "The remaining notes are on the crystal's structure and ground state.", "The gap in r²SCAN is typically 20 to 30% too narrow, by our tests.", "With spin–orbit coupling a gap in r²SCAN is usually too narrow, so it needn't be nearer the real one than the gap without."], "caution": "Some of these results are doubtful; see the notes after them.", "values": {"host_band_gap_eV": 2.15, "stable_charges": null, "transition_levels": [{"charges": "+2/0", "above_valence_band_eV": null, "below_conduction_band_eV": null}, {"charges": "0/-1", "above_valence_band_eV": null, "below_conduction_band_eV": null}]}, "structure": {"cell": {"a": 8.648, "b": 8.611, "c": 6.265, "beta": 131.18}, "sites": [["Au", "4a", 0, 0.0125, 0], ["Ga", "4a", 0.0865, 0.3797, 0.4597], ["S", "4a", 0.1691, 0.38, 0.1793], ["S", "4a", 0.2568, 0.1706, 0.7707]], "relaxed_in": "r²SCAN", "starting_structure": "a calculated one from the Alexandria database"}, "ground_state": {"method": "r²SCAN", "program": "our DFT code", "energy_above_hull_meV_per_atom": 34, "magnetic_order": "none"}, "notes_on_the_results": {"notes": ["Charges from +2 to −4 were calculated, in a supercell of 48 atoms whose images lie 10.6 Å apart. There, at one mean-value k-point, away from Γ, VASP relaxed 22 defect structures with PBEsol, and then, with r²SCAN, the best at each charge that the defect held. A relaxation stops, often at its first step in the second functional, once it is predicted to gain under 4 meV more in the first or 8 meV in the second, and that gain is counted. One that runs out of steps may have up to 50 meV left. The size correction (after Kumagai and Oba) uses a static permittivity of 8.5 to 10.8 by axis. Of two sites it is on the one that is lowest at a charge of +2, by 0.26 eV in PBEsol. Its other charges were started only there, and on another site its levels may differ.", "VASP then ran HSE06 on five of the defect's structures and on the perfect cell, with the atoms held. Those are the states that were stable in r²SCAN or might become so, and the hybrid hasn't tested any other charge. The valence-band top is the perfect cell's highest level, moved by r²SCAN's step from its k-point to the true top, and the gap of 2.1 eV is HSE06's by our DFT code. These values leave out spin–orbit coupling, which narrows the ground state's gap by 0.15 eV.", "As the Fermi level rises through the gap, the defect's charge seems to go from +2 to 0, then −1. (+2/0) isn't settled: at a charge of +1, no state was found that holds its electron, but with a calculated band mass of 0.57 free-electron masses that would be bound too tightly for a hydrogen-like model. Whatever that state's energy, the charges +2 and 0 cross 0.08 eV above the valence-band top and 2.07 eV below the conduction-band bottom. The charge of 0 may not be stable at all, since the state at a charge of +1 may lie lower. (0/−1) isn't settled, and came out 1.55 eV above the valence-band top and 0.59 eV below the conduction-band bottom.", "Counting from the valence-band top, the study from r²SCAN's energies, in the same gap, has (0/−1) at 1.48 eV.", "At a charge of +2, one Au atom nearby moves 1.9 Å away from the site, and then has 2 S at 2.27 to 2.31 Å. At a charge of 0, one Au atom nearby moves 1.7 Å, into the empty site, and then has 2 Ga at 2.49 Å. At a charge of −1, with one unpaired electron and 68% of the atoms' spin on one Au, two Ga and one S, one Au atom nearby moves 1.8 Å, into the empty site, and then has 2 Ga at 2.45 Å.", "At a charge of 0 at least one starting structure didn't settle, or rearranged the whole cell, and is left out.", "The study in r²SCAN has these doubts, which the hybrid hasn't tested. A separate search, for the crystal's doping limits, found this defect lower, with a formation energy at the valence-band top of 4.84 eV at a charge of −2, though perhaps on another site. So a stable charge or a level may be missing or wrong here.", "The remaining notes are on the crystal's structure and ground state.", "Learned potentials relaxed some other structures of this formula and put them higher, and DFT didn't calculate them, so one may still be lower."]}, "run_times": {"this_property": ["Our DFT code, r²SCAN single point (8 atoms, 60 k-points): 22 s on 4 vCPUs (Intel Xeon).", "Our DFT code, HSE06 single point with band energies (8 atoms, 60 k-points, bands at 4 k-points): 75 s on 16 vCPUs (Intel Xeon).", "Our DFT code, r²SCAN single point with band energies (8 atoms, 5×5×5 k-mesh, bands at 4 k-points): 6 s on 4 vCPUs (AMD EPYC).", "Our DFT code, r²SCAN DFPT Γ-point phonons, permittivity and Born charges with their ground state (8 atoms, 100 k-points, further k-points of its own for the field's response): 90 s on 16 vCPUs (Intel Xeon).", "pydefect, finite-size charge corrections, 28 runs: 2 to 3 s each on 4 vCPUs, summing to 67 s.", "Its runs, timed or not, include those on the perfect crystal, and the semilocal search for the defect's structures."]}}